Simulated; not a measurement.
{"formula": "BaSr2F6", "space_group": "I4/mmm", "property": "point defect", "of": {"defect": "interstitial Sr"}, "method": {"name": "r²SCAN supercell at one k-point, searched from several starting structures in PBEsol, relaxed in VASP, given its energies by single points in our DFT code, corrected for its size, and set against HSE06's band edges", "program": "VASP 6.6.1 for the supercells' structures, with our DFT code for their energies, our DFT code for the band edges and the permittivity, and pydefect 0.10.1 for the correction", "known_error": "This sort of defect wasn't checked systematically, but donors' levels deeper than 0.1 eV were 0.4 eV from measured ones on average, and anion vacancies' 0.6 eV; formation energies were 0.5 eV off for Schottky and Frenkel pairs, nearly all in halides, and a like calculation of neutral oxygen vacancies was 0.8 eV off. All those tests but the oxygen vacancies' had VASP's energies for the supercells, and not our DFT code's. The cells weren't relaxed again in our DFT code, which would usually change the energies only slightly."}, "notes": ["Charges from +2 to −2 were calculated, in a supercell of 81 atoms whose images lie 12.5 Å apart. There, at one mean-value k-point, away from Γ, VASP relaxed ten defect structures with PBEsol, and then, with r²SCAN, the best at each charge that the defect held. A relaxation stops, often at its first step in the second functional, once it is predicted to gain under 4 meV more in the first or 8 meV in the second, and that gain is counted. One that runs out of steps may have up to 50 meV left. The size correction (after Kumagai and Oba) uses a static permittivity of 7.1.", "The remaining notes are on the crystal's structure and ground state.", "The gap of a halide in r²SCAN is typically 25 to 35% too narrow, by our tests."], "caution": "Some of these results are doubtful; see the notes after them.", "values": {"host_band_gap_eV": 8.66, "stable_charges": [2, 1], "further_charges_may_be_stable": true, "transition_levels": [{"charges": "+2/+1", "above_valence_band_eV": null, "below_conduction_band_eV": null}], "formation_energy_with_fermi_level_at_valence_band_top_eV": {"+2": -11.31, "+1": null}, "formation_energy_with_fermi_level_in_mid_gap_eV": -2.65, "growth_for_these_energies": {"favours_the_defect": "most", "chemical_potentials_from_elements_at_0_K_eV": {"Sr": -0.17}, "in_equilibrium_with": ["the phases into which the crystal would decompose, in its place", "elemental Ba", "solid BaF₂ from the Materials Project", "solid SrF₂ from the Materials Project"]}, "opposite_growth": {"chemical_potentials_from_elements_at_0_K_eV": {"Sr": -10.54}, "in_equilibrium_with": ["the phases into which the crystal would decompose, in its place", "F₂ gas at 1000 K and 1 bar", "solid SrF₂ from the Materials Project"], "adds_to_formation_energy_eV": 10.37}, "unpaired_electrons": {"+2": 0, "+1": 1}}, "structure": {"cell": {"a": 4.177, "c": 17.895}, "sites": [["Ba", "2a", 0, 0, 0], ["Sr", "4e", 0, 0, 0.3295], ["F", "4d", 0, 0.5, 0.25], ["F", "8g", 0, 0.5, 0.0904]], "relaxed_in": "r²SCAN", "starting_structure": "a calculated one from the Alexandria database"}, "ground_state": {"method": "r²SCAN", "program": "our DFT code", "energy_above_hull_meV_per_atom": 14, "magnetic_order": "none"}, "notes_on_the_results": {"notes": ["Aligned by the mean electrostatic potential, HSE06's valence-band top lies 1.03 eV below r²SCAN's, and its conduction-band bottom 0.41 eV above r²SCAN's, whose gap is 7.23 eV with the supercell's settings. Unless it is said below, a deep level stays put while those edges move, so its depth changes by that edge's shift.", "The formation energies and levels are from single points in our DFT code with r²SCAN, at the same k-point, on the structures that VASP relaxed: the perfect cell's and the defect's at charges of +2, +1, 0, −1 and −2, and also as the trapped electron distorts it. The elements' energies are our DFT code's too, as the chemical potentials are. The structures, the spins, the orbitals that decide which states count and the relaxation that follows a capture are VASP's. So are r²SCAN's own gap and band edges above.", "At a charge of +2, it has 8 F at 2.43 Å. At a charge of −1, with one unpaired electron and 48% of the atoms' spin on one Sr and four Ba, it has 8 F at 2.42 Å. At a charge of −2, with two unpaired electrons, it has 8 F at 2.42 Å. At a charge of +1 the defect has the localised electron. 27% of its orbital is on one Ba, with 36% in all on three more Ba, up to 5.7 Å away. The first Ba's 8 bonds to F, of 2.53 to 2.78 Å, lengthen by between 0.02 and 0.09 Å.", "These energies put the crystal 14 meV per atom above its competing phases of other formulas, which is within the functional's error, so it is taken as level with them, which narrows the chemical potentials' range or fixes them. From its element at 0 K, whatever else that would form, it costs 0.17 eV less.", "The following capture's numbers are only for information, and aren't settled, since the energy of one of its two charges isn't. At a charge of +1 the defect can capture a hole from the valence-band top, which frees 6.96 eV. The atoms then move, by 3.2 amu^½ Å in mass-weighted distance, and give 1.10 eV to phonons, so the emission peaks at 5.86 eV. Of that relaxation, 0.46 eV is the correction for the cell's size, mostly for the ions' polarisation beyond it. The motion and its forces are only those within the cell. By the forces that set off that motion, the phonons' mean energy is 35 meV, and so the Huang–Rhys factor is 31. That makes the band 0.46 eV wide at half its height in the cold, and 0.60 eV at 300 K. The two states' parabolas cross 7.8 eV up, which is the classical barrier to capture without light. Any error in HSE06's gap passes into these energies.", "At a charge of −1 or −2 the defect has more electrons than its kind usually holds. The extra electrons may be trapped on the host's atoms beside it, and no run shows whether they would be lower if trapped far away.", "These further numbers aren't settled. A state at a charge of 0 isn't counted, since this method can't put a further, loosely held electron on the same footing as the trapped first one. If it is counted, then by r²SCAN's own states, at +2, +1, 0, −1 and −2, without the trapped one, (+1/−1) lies 0.59 eV below the conduction-band bottom, and the metastable (+1/0) lies 0.48 eV below the conduction-band bottom.", "At a charge of +1 the electron is loosely trapped. In our tests such ones came out up to 1.1 eV deeper than in HSE06, so that charge's energy and levels aren't settled. At a charge of −2, but for the move of the conduction-band bottom to HSE06's, electrons are bound hardly more deeply than in the perfect crystal, if at all, and may lie on the host. So that charge isn't counted. A charge more negative than 0 would be unusual for this defect, and isn't counted. Whether a charge more negative than +1 is stable isn't known, since that turns on an energy that this method can't give.", "These numbers aren't settled, and are only for information. With the Fermi level at the valence-band top, the formation energy came out at −4.35 eV at a charge of +1, 12.15 eV at −1 and 20.70 eV at −2. A localised carrier's energy is from an orbital of the distorted cell without it, and moves with its band edge from r²SCAN to HSE06. Counted from the valence-band top, the runs put the level (+2/+1) at 6.96 eV, the level (+1/−1) at 8.25 eV and the level (−1/−2) at 8.55 eV.", "F₂ is taken as no richer than at 1000 K and 1 bar, and all else is at 0 K. With the Fermi level less than 5.66 eV above the valence-band top its energy is below zero, so it would form until it had pushed the Fermi level back.", "Each charge's spin was chosen at a k-point that splits degenerate levels, and in PBEsol unless another came close there, so a higher one may be the true one. Only its likeliest places were calculated, so a lower one may have been missed. Only the nearest neighbours are listed, so longer bonds may be left out. HSE06 often makes so wide a gap too narrow, by a few tenths of an eV or, in the widest, by over 2 eV, so levels may lie further from one edge or both than is given, and one just inside the true gap may be missed. The edges' error also passes into the formation energies of charged states, and of those with a shallow or localised carrier."]}, "run_times": {"this_property": ["Our DFT code, r²SCAN single point (9 atoms, 64 k-points): 6 s on 4 vCPUs (AMD EPYC).", "Our DFT code, HSE06 single point with band energies (9 atoms, 75 k-points, bands at 4 k-points): 39 s on 16 vCPUs (AMD EPYC).", "Our DFT code, r²SCAN single point with band energies (9 atoms, 147 k-points, bands at 4 k-points): 7 s on 4 vCPUs (AMD EPYC).", "Our DFT code, r²SCAN DFPT Γ-point phonons, permittivity and Born charges with their ground state (9 atoms, 64 k-points, further k-points of its own for the field's response): 15 s on 16 vCPUs (AMD EPYC).", "pydefect, finite-size charge corrections, 17 runs: 2 to 6 s each on 4 vCPUs, summing to 52 s.", "Our DFT code, r²SCAN single point, 7 runs (1 k-point): from 30 s (81 atoms) to 2.4 min (82 atoms, spin-polarised, charged cell) on 4 vCPUs (Intel Xeon), summing to 10 min.", "Our DFT code, r²SCAN single point with band energies (9 atoms, 147 k-points, bands at 19 k-points): 13 s on 4 vCPUs (Intel Xeon).", "Its runs, timed or not, include those on the perfect crystal, and any on an element, but not those behind its hull of competing phases."]}}